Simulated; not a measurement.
{"formula": "Bi12VO20", "space_group": "I23", "property": "relaxed structure and formation energy", "method": {"name": "r²SCAN+U (U = 1 eV on V)", "program": "dft", "known_error": "On oxides and halides with a U in our tests, it missed measured formation enthalpies by 0.03 eV per atom and volumes by 1% on average. Its competing phases and elements may have used any of our builds. Put on one zero, their energies agreed within 0.13 meV per atom in nine of ten, but about one magnetic run in fifty ended in another state."}, "notes": ["A learned potential took the relaxation's first steps, and DFT finished it. No distortion of lower symmetry was looked for, except any that an order of spins or orbitals brings, so the crystal may be unstable against one.", "The values with spin–orbit coupling rest on a further run, with no atom moved. All the others leave it out. In our tests on four compounds of Pb, formation energies lay 0.12 eV per atom below measured enthalpies on average without the coupling, and 0.03 below with it.", "The hull is built from a list of measured and predicted phases of these elements, in the same method. Most of those were relaxed by a learned potential and then loosely by DFT, which in a few left the potential's cell as it was.", "The energies of the metals with a U, and of O₂, F₂ and Cl₂, each have a shift that is fitted to measured formation enthalpies.", "The states at the Fermi level are averaged over about 0.1 eV.", "A label such as O1 counts that element's sites, in the structure's order.", "The formation energy is relative to rhombohedral Bi, V's fitted energy and O₂'s fitted energy."], "caution": "Some of these results are doubtful; see the notes after them.", "structure": {"cell": {"a": 10.256}, "sites": [["Bi", "24f", 0.0222, 0.1765, 0.6764], ["V", "2a", 0, 0, 0], ["O", "8c", 0.0971, 0.0971, 0.0971], ["O", "8c", 0.3022, 0.3022, 0.3022], ["O", "24f", 0.0091, 0.3667, 0.2524]], "relaxed_in": "r²SCAN+U (U = 1 eV on V)", "before_relaxation": {"source": "a guess, made by putting other elements into another crystal's structure, and relaxing or resizing it with learned potentials", "space_group": "I23", "cell": {"a": 10.263}, "sites": [["Bi", "24f", 0.0241, 0.1764, 0.6762], ["V", "2a", 0, 0, 0], ["O", "8c", 0.0974, 0.0974, 0.0974], ["O", "8c", 0.2982, 0.2982, 0.2982], ["O", "24f", 0.0038, 0.3686, 0.2576]]}}, "values": {"formation_energy_eV_per_atom": -1.479, "energy_above_hull_meV_per_atom": 15, "band_gap_eV": 0.0, "states_at_fermi_level_per_eV_per_atom": 0.22, "unenhanced_sommerfeld_coefficient_mJ_per_K2_per_mol_of_atoms": 0.52, "density_g_per_cm3": 8.86, "volume_Å3_per_atom": 16.34, "magnetic_order": "none", "formation_energy_with_spin_orbit_eV_per_atom": -1.334, "band_gap_with_spin_orbit_eV": 0.0, "states_at_fermi_level_with_spin_orbit_per_eV_per_atom": 0.16, "dimensions_of_bonding": 3, "is_polar": false, "nearest_neighbours_Å": {"V–O": 1.73, "Bi–O": 2.11}, "neighbours": {"Bi": "5 O (3 at 2.11 to 2.23 and 2 at 2.59 to 2.75 Å) [1 more O at 3.06 Å]", "V": "4 O at 1.73 Å [VO₄ tetrahedron]", "O1": "1 V at 1.73 Å and 3 Bi at 2.75 Å", "O2": "3 Bi at 2.23 Å", "O3": "3 Bi (1 at 2.11, 1 at 2.18 and 1 at 2.59 Å, the nearest two 119° apart)"}, "shortest_distances_of_other_pairs_Å": {"Bi–Bi": 3.65, "Bi–V": 3.79}, "lowest_mixture_of_other_formulas": [{"formula": "Bi24V2O41", "space_group": "P222", "share_of_atoms": 0.982, "formation_energy_eV_per_atom": -1.506, "structure_is_from": "the Materials Project"}, {"formula": "Bi", "share_of_atoms": 0.01}, {"formula": "Bi6V3O16", "space_group": "Pnma", "share_of_atoms": 0.008, "formation_energy_eV_per_atom": -1.861, "structure_is_from": "the Materials Project"}], "energy_above_that_mixture_meV_per_atom": 15}, "notes_on_the_results": {"notes": ["Through its 5 O, Bi shares an edge with 1 Bi, and corners with 8 Bi (Bi–O–Bi 105 to 119°) and 1 V. Through its 4 O, V shares corners with 12 Bi.", "Another structure of this formula, one built by analogy with a form of Bi₁₂ZnO₂₀, in space group I222, which starts out like the crystal and relaxes to a lower minimum, lies 7 meV per atom below the crystal. That structure has a formation energy of −1.486 eV per atom and 16.1 Å³ per atom, and is listed with 33 atoms in its primitive cell. On its own mesh of k-points, that structure's gap is 0.6 eV in r²SCAN+U (a full calculation may find another magnetic order, and a gap that differs by about 1 eV).", "No lower state came from starting with parallel spins.", "Occupations of the d shells' natural orbitals, out of 1 for each spin, with U = 1 eV on V: V, 0.35 × 3, 0.30 × 2 in both spins.", "Its Fermi level lies about 0.3 eV above a gap of about 2.9 eV, with 1 electron between them for every 33 atoms. A functional without exact exchange, or a high symmetry, can spread out a carrier that the real crystal traps.", "The crystal comes out as a metal with its U, which suits insulators: a U favours moments, and an order of charges or orbitals that would open a gap can be missed."]}, "run_times": {"relaxation_and_ground_state": ["The learned potential PET-OMat, first guess at the structure, which DFT may not use (33 atoms): 12 s on 4 vCPUs (Intel Xeon).", "r²SCAN+U single point, 2 runs (33 atoms, 3×3×3 k-mesh, spin-polarised): 63 to 79 s each on 4 vCPUs (AMD EPYC).", "r²SCAN+U search for the lowest filling of the orbitals (33 atoms, 2×2×2 k-mesh, spin-polarised, light settings): 45 s on 4 vCPUs (AMD EPYC).", "r²SCAN+U relaxation, 3 runs (33 atoms): from 28 s (6×6×6 k-mesh, 2 steps) to 3.3 min (5×5×5 k-mesh, spin-polarised, 10 steps) on 16 vCPUs (AMD EPYC), summing to 6.0 min.", "r²SCAN+U single point, 2 runs (33 atoms, 4×4×4 k-mesh, spin-polarised, light settings): 13 to 16 s each on 16 vCPUs (AMD EPYC).", "r²SCAN+U single point (33 atoms, 4×4×4 k-mesh, light settings): 25 s on 4 vCPUs (AMD EPYC).", "r²SCAN+U single point with band energies (33 atoms, 6×6×6 k-mesh, bands at 35 k-points): 37 s on 16 vCPUs (AMD EPYC).", "r²SCAN+U single point with density of states (33 atoms, 32 k-points, 256-point k-mesh for the density of states): 17 s on 16 vCPUs (AMD EPYC).", "r²SCAN+U+SOC single point with density of states (33 atoms, 32 k-points, 256-point k-mesh for the density of states): 5.9 min on 16 vCPUs (AMD EPYC).", "Together these used 3.8 vCPU-hours."]}}